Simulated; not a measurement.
{"formula": "NiPt2Zn", "space_group": "Cmmm", "property": "electric field gradients and quadrupole couplings", "method": {"name": "r²SCAN", "program": "our DFT code", "known_error": "These runs use our DFT code's usual PAW data, as the ground state did."}, "notes": ["The gradients are for atoms at rest. Vzz is the tensor's principal value of largest size. A coupling is the size of eQVzz/h, for the isotope's tabulated quadrupole moment Q (Stone, IAEA, INDC(NDS)-0833, 2021).", "Spin–orbit coupling is left out, which can move the gradients at and beside Pt. In our tests it moved some heavy elements' by next to nothing, and Bi's in Bi₂Se₃ by over half.", "We haven't compared a gradient at Pt with measurement, so the known error doesn't cover it.", "The gradients are those of the magnetic state, whose order, uneven filling of the orbitals or slight distortion can give a site a gradient or an asymmetry that the structure's symmetry forbids. Where it makes a site's atoms differ, the largest is given. An NQR line leaves out the hyperfine field of that order, which would split it.", "The remaining notes are on the crystal's structure and ground state.", "r²SCAN can give a metal moments that are too large, or that the real one lacks, and can choose the wrong order."], "caution": "Some of these results are doubtful; see the notes after them.", "structure": {"cell": {"a": 5.559, "b": 7.02, "c": 2.787}, "sites": [["Ni", "2a", 0, 0, 0], ["Pt", "4f", 0.25, 0.25, 0.5], ["Zn", "2b", 0.5, 0, 0]], "relaxed_in": "r²SCAN", "starting_structure": "a calculated one from the Alexandria database"}, "values": {"sites": {"Ni": {"Vzz_1e21_V_per_m2": -1.71, "asymmetry": 0.62, "isotope": "61Ni", "quadrupole_coupling_size_MHz": 6.71, "highest_NQR_line_MHz": 3.56}, "Pt": {"Vzz_1e21_V_per_m2": 12.4, "asymmetry": 0.07, "Vzz_axis": "at 45° to its shortest bond (to Zn)"}, "Zn": {"Vzz_1e21_V_per_m2": -2.35, "asymmetry": 0.61, "isotope": "67Zn", "quadrupole_coupling_size_MHz": 6.93, "highest_NQR_line_MHz": 1.96}}}, "ground_state": {"method": "r²SCAN", "program": "our DFT code", "energy_above_hull_meV_per_atom": 6, "magnetic_order": "ferromagnetic", "kind_of_order_is_decided_in_this_method": false}, "notes_on_the_results": {"notes": ["Among the atoms of Pt, Vzz lies along 2 different directions.", "By Löwdin's projections in our DFT code, Pt's d orbitals hold 9.17 electrons, and dxy + dx²−y² − (dxz + dyz)/2 − dz² is −0.11, with z along the axis of Vzz. These counts move charge from anions to cations, so they compare only between sites with like neighbours, and to about 0.03 electron. A positive imbalance makes Vzz more positive, but uneven p orbitals, which aren't counted, often outweigh it.", "The gradient at Pt is what is left of large parts that cancel.", "The gradient at Ni is less sure than the known error says. In our repeats of gradients over 0.3 × 10²¹ V/m² that passed our other checks, our DFT code's and VASP's sizes differed by over a quarter at 17 of 48 sites of Ni, against 4% of the sites of most other elements.", "At Ni and Zn, a coarser mesh of k-points may change the gradient by up to a quarter, or by 0.04 × 10²¹ V/m² where it is small.", "The remaining notes are on the crystal's structure and ground state.", "The magnetic order is undecided, since the lowest states are too close to rank with confidence."]}, "run_times": {"this_property": ["Our DFT code, r²SCAN single point with electric field gradients (4 atoms, 18,400 k-points, spin-polarised): 2.9 min on 16 vCPUs (Intel Xeon).", "Our DFT code, r²SCAN single point with electric field gradients on a coarser k-mesh as a check (4 atoms, 7,200 k-points, spin-polarised): 47 s on 16 vCPUs (Intel Xeon).", "Our DFT code, r²SCAN single point (4 atoms, 4,000 k-points, spin-polarised): 48 s on 16 vCPUs (AMD EPYC).", "Together these used 71 vCPU-minutes."]}}